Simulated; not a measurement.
{"formula": "Ca4MgSe5", "space_group": "R-3m", "property": "Seebeck coefficient against doping and temperature", "of": {"carriers": "holes"}, "method": {"name": "Boltzmann equation at a constant relaxation time, on HSE06's bands with spin–orbit coupling, as our own script fitted them to its levels and r²SCAN's", "program": "The DFT code and BoltzTraP2 26.3.1", "known_error": "In our only tests with gaps over 1 eV in r²SCAN, on three oxides and TiCoSb, whose gaps reach 2.2 eV, it fell short of all 14 measured coefficients, typically by a third. Our checks add no k-points between the lines that a note describes, so a value can occasionally be off by several times what they show, above all where many bands cross near an edge, as in a supercell."}, "notes": ["Each mass is that of one parabolic band with as many holes and the same conductivity or Seebeck coefficient.", "The values without an axis are for grains of all orientations side by side.", "While one sign of carrier conducts, the coefficient depends on how the relaxation time changes with energy, and not on its length. The second set of values has scattering in proportion to the density of states, which in doped crystals missed measurements by more, nearly always falling short, and sometimes had the wrong sign.", "The highest power factor is sought among the dopings of 10¹⁷ to 10²¹ per cm³ that give the coefficient the carriers' own sign, and leave the Fermi level within 0.5 eV of the gap.", "Doping only moves the Fermi level in the static crystal's bands, which is crude at 10²¹ per cm³. Phonon drag and polarons are left out, and whether the crystal can be so doped or so heated isn't calculated.", "The remaining notes are on the crystal's structure and ground state.", "The gap in r²SCAN+rVV10 is typically 20 to 30% too narrow, by our tests."], "values": {"net_doping_per_cm3": [1e+18, 1e+19, 1e+20, 1e+21], "seebeck_coefficient_microvolt_per_K": {"300 K": [460, 271, 116, 32], "600 K": [567, 370, 186, 64], "900 K": [628, 430, 239, 97]}, "seebeck_coefficient_with_scattering_by_density_of_states_microvolt_per_K": {"300 K": [373, 188, 66, 4], "600 K": [490, 295, 124, 13], "900 K": [553, 356, 170, 30]}, "seebeck_coefficient_by_axis_microvolt_per_K": {"a": {"300 K": [482, 291, 126, 34], "600 K": [584, 387, 200, 68], "900 K": [642, 444, 252, 102]}, "c": {"300 K": [432, 243, 94, 23], "600 K": [532, 336, 152, 47], "900 K": [589, 392, 202, 78]}}, "conductivity_over_relaxation_time_1e18_per_ohm_m_s": {"300 K": [0.04, 0.39, 3.5, 20], "600 K": [0.033, 0.33, 3.0, 20], "900 K": [0.028, 0.28, 2.6, 19]}, "conductivity_over_relaxation_time_by_axis_1e18_per_ohm_m_s": {"a": {"300 K": [0.034, 0.34, 3.5, 25], "600 K": [0.033, 0.33, 3.2, 24], "900 K": [0.03, 0.3, 2.9, 23]}, "c": {"300 K": [0.051, 0.48, 3.4, 10], "600 K": [0.032, 0.32, 2.6, 10], "900 K": [0.023, 0.23, 2.0, 10]}}, "fermi_level_below_the_valence_band_top_eV": {"300 K": [-0.07, 0.0, 0.09, 0.32], "600 K": [-0.21, -0.08, 0.05, 0.31], "900 K": [-0.37, -0.19, 0.0, 0.29]}, "conductivity_mass_in_electron_masses": {"300 K": [0.7, 0.72, 0.82, 1.4], "600 K": [0.86, 0.87, 0.94, 1.4], "900 K": [1.0, 1.0, 1.1, 1.5]}, "seebeck_mass_in_electron_masses": {"300 K": [0.77, 0.81, 0.93, 1.1], "600 K": [0.89, 0.89, 0.91, 1.1], "900 K": [0.94, 0.94, 0.96, 1.2]}, "highest_power_factor_over_relaxation_time_1e10_W_per_m_K2_s": {"300 K": 4.7, "600 K": 11, "900 K": 18}, "doping_at_that_power_factor_per_cm3": {"300 K": 8e+19, "600 K": 2e+20, "900 K": 4e+20}, "seebeck_coefficient_at_that_power_factor_microvolt_per_K": {"300 K": 132, "600 K": 156, "900 K": 144}, "gap_of_these_bands_eV": 2.87}, "structure": {"cell": {"a": 4.114, "c": 50.422}, "sites": [["Ca", "6c", 0, 0, 0.2009], ["Ca", "6c", 0, 0, 0.3974], ["Mg", "3a", 0, 0, 0], ["Se", "3b", 0, 0, 0.5], ["Se", "6c", 0, 0, 0.0983], ["Se", "6c", 0, 0, 0.3038]], "relaxed_in": "r²SCAN+rVV10", "starting_structure": "a calculated one from the Alexandria database"}, "ground_state": {"method": "r²SCAN+rVV10", "program": "dft", "energy_above_hull_meV_per_atom": 14, "magnetic_order": "none"}, "notes_on_the_results": {"notes": ["The bands are r²SCAN's, corrected by a fit to HSE06's own levels at 34 k-points. Near the edges the fit misses a point that is left out of it by about 2 meV, on average.", "The bands have a gap of 2.87 eV, against a gap of 2.41 eV in r²SCAN with spin–orbit coupling.", "The sums count the calculated bands' states within 1.2 eV of the band edges, with BoltzTraP2's limit on the Fermi function's argument (fd._FD_XMAX) set to 60. For the second set, our script finds the mean squared velocity at each energy in bins of 0.005 meV, on up to eight randomly shifted k-meshes.", "BoltzTraP2 interpolated the bands from 1,094 k-points that symmetry leaves distinct, and misses further points near the edges by about 1 meV. The crystal's lattice planes lie up to 16.8 Å apart, so each k-point near a band edge was put on a line of 16 across the zone, at right angles to those planes. As a check, the sums were repeated with lines of half as many, and with a Fourier series that is smoother from one line to the next, each time with other random shifts. That changes the given tables of Seebeck coefficients and conductivities by 3% or less, with a coefficient's size taken as at least 86 μV/K and at most 500."]}, "run_times": {"this_property": ["r²SCAN single point, 2 runs (10 atoms): 7 s (49 k-points) and 12 s (196 k-points) on 4 vCPUs (AMD EPYC).", "r²SCAN single point with band energies, 2 runs (10 atoms, 49 k-points): 8 s (bands at 8 k-points) and 13 s (bands at 28 k-points) on 4 vCPUs (AMD EPYC).", "r²SCAN+SOC single point with band energies, 4 runs (10 atoms, 49 k-points): from 11 s (bands at 24 k-points) to 32 s (bands at 72 k-points) on 16 vCPUs (AMD EPYC), summing to 80 s.", "r²SCAN+SOC single point with band energies (10 atoms, 49 k-points, bands at 4 k-points): 19 s on 4 vCPUs (AMD EPYC).", "Gaussian-process model of a hybrid's correction to the bands, 3 runs: 1 s each on 4 vCPUs (Intel Xeon), summing to 3 s.", "HSE06+SOC single point with band energies, 2 runs (10 atoms, 16 k-points, light settings): 1.9 min (bands at 12 k-points) and 3.2 min (bands at 18 k-points) on 16 vCPUs (AMD EPYC).", "r²SCAN+SOC single point with band energies, 9 runs (10 atoms, 49 k-points): from 26 s (bands at 104 k-points) to 67 s (bands at 103 k-points) on 16 vCPUs, summing to 5.8 min.", "BoltzTraP2, band interpolation and Boltzmann transport, 3 runs (10 atoms, 12 bands): from 22 s (554 irreducible k-points) to 62 s (1,094 irreducible k-points) on 4 vCPUs (AMD EPYC), summing to 2.4 min.", "Together these used 3.5 vCPU-hours."]}}